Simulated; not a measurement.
{"formula": "HfTiSe4", "space_group": "C2/m", "property": "a calculation that gave no result", "of": {"calculation": "an absorption spectrum with spin–orbit coupling", "settings": {"gap": "HSE06", "wavelength": 589, "thickness": 500}}, "method": {"name": "an absorption spectrum with spin–orbit coupling, for the crystal as relaxed in r²SCAN+rVV10", "program": "dft"}, "notes": ["The remaining notes are on the crystal's structure and ground state.", "The ground state's two gaps alone don't show whether spin–orbit coupling has inverted the bands."], "caution": "The crystal's structure or ground state is in some doubt; see the notes after the results.", "structure": {"cell": {"a": 13.824, "b": 3.657, "c": 6.335, "beta": 117.37}, "sites": [["Hf", "2a", 0, 0, 0], ["Ti", "2d", 0, 0.5, 0.5], ["Se", "4i", 0.1238, 0, 0.4668], ["Se", "4i", 0.3734, 0, 0.0491]], "relaxed_in": "r²SCAN+rVV10", "starting_structure": "a calculated one from the Alexandria database"}, "ground_state": {"method": "r²SCAN+rVV10", "program": "dft", "energy_above_hull_meV_per_atom": 16, "magnetic_order": "none"}, "notes_on_the_results": {"notes": ["With spin–orbit coupling r²SCAN's bands have no gap, against 0.06 eV without it, and a metal's spectrum with the coupling hasn't been set up here.", "The remaining notes are on the crystal's structure and ground state.", "In r²SCAN+rVV10, a gap as narrow as this crystal's is often half the real one, or less."]}, "run_times": {"this_calculation": ["r²SCAN single point, 2 runs (6 atoms): 7 s (60 k-points) and 33 s (648 k-points) on 4 vCPUs (AMD EPYC).", "r²SCAN single point with band energies (6 atoms, 288 k-points, bands at 414 k-points): 11 s on 16 vCPUs (AMD EPYC).", "r²SCAN single point with band energies (6 atoms, 288 k-points, bands at 5 k-points): 14 s on 4 vCPUs (AMD EPYC).", "r²SCAN+SOC single point with band energies (6 atoms, 192 k-points, with a search for the band edges over many further k-points): 18 s on 16 vCPUs (AMD EPYC).", "Together these used 11 vCPU-minutes."]}}